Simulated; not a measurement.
{"formula": "Li2CoGeS4", "space_group": "Pc", "property": "effective masses", "method": {"name": "r²SCAN without spin–orbit coupling or phonons, as the bare bands' conductivity masses, averaged over each edge's carriers at 300 K", "program": "The DFT code and BoltzTraP2 26.3.1", "known_error": "We have no test on magnets or on bands as narrow as its holes', whose masses depend strongly on the functional, and whose real carriers often hop as small polarons."}, "notes": ["A carrier's mass is the harmonic mean over directions.", "The distance to the next band is the least at one k-point, among the states within 0.1 eV of the edge.", "The moments are held in their order, which a real crystal may have lost at 300 K. Another order, even of nearly the same energy, can halve or double a heavy mass.", "The remaining notes are on the crystal's structure and ground state.", "r²SCAN can choose the wrong magnetic order, or give one to a crystal that really has none."], "caution": "Some of these results are doubtful; see the notes after them.", "values": {"electron_mass_mₑ": 2.9, "electron_masses_by_direction_mₑ": {"along b": 1.3, "at 2° from c": 4.2, "at 2° from the normal to the bc plane": 25}, "electron_density_of_states_mass_mₑ": 4.4, "effective_density_of_conduction_states_at_300_K_per_cm3": 2.3e+20, "distance_to_the_next_conduction_band_of_its_spin_eV": 0.0, "hole_mass_mₑ": 7.2, "hole_masses_by_direction_mₑ": {"at 20° from [101]": 6.3, "along b": 6.4, "at 12° from [10−1]": 9.9}, "hole_density_of_states_mass_mₑ": 4.6, "effective_density_of_valence_states_at_300_K_per_cm3": 2.5e+20, "distance_to_the_next_valence_band_of_its_spin_eV": 0.0}, "structure": {"cell": {"a": 6.215, "b": 6.517, "c": 9.993, "beta": 128.37}, "sites": [["Li", "2a", 0, 0.1587, 0], ["Li", "2a", 0.2518, 0.331, 0.7559], ["Co", "2a", 0.7422, 0.3227, 0.2477], ["Ge", "2a", 0.494, 0.1767, 0.5021], ["S", "2a", 0.1271, 0.1913, 0.4937], ["S", "2a", 0.3919, 0.3198, 0.2673], ["S", "2a", 0.6178, 0.1478, 0.0121], ["S", "2a", 0.8394, 0.3428, 0.7341]], "relaxed_in": "r²SCAN", "starting_structure": "a calculated one from the Materials Cloud three-dimensional crystals database, as copied in the data set Massive Atomic Diversity"}, "ground_state": {"method": "r²SCAN", "program": "dft", "energy_above_hull_meV_per_atom": 0, "magnetic_order": "antiferromagnetic"}, "notes_on_the_results": {"notes": ["The gap of these bands, 1.54 eV, is well under HSE06's, 3.07, but HSE06 can overstate the gaps of such compounds, so either may be the nearer.", "The magnetic cell is twice as large as the crystal's primitive cell. That folds the bands, so the next band can be the same one, brought from another wavevector.", "The remaining notes are on the crystal's structure and ground state.", "Without a U, the gap in r²SCAN of a compound with moments on an open d shell can be several times too narrow."]}, "run_times": {"this_property": ["r²SCAN single point with band energies, 7 runs (32 atoms, 60 k-points, spin-polarised): from 28 s (bands at 1 k-point) to 4.0 min (bands at 320 k-points) on 16 vCPUs (AMD EPYC), summing to 17 min.", "BoltzTraP2, band interpolation and Boltzmann transport (32 atoms, 24 bands, 460 irreducible k-points): 22 s on 4 vCPUs (AMD EPYC).", "Together these used 4.5 vCPU-hours."]}}